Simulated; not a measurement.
{"formula": "C16H20MnN6O8", "space_group": "P-1", "property": "magnetic ordering temperature, exchange couplings and magnons", "method": {"name": "r²SCAN+rVV10 fit to collinear orders' energies, with a classical Monte Carlo", "program": "The DFT code and UppASD 6.0.2", "known_error": "On insulators in our tests, it came within a quarter of the measured ordering temperature for 8 of 17, and was mostly too high."}, "notes": ["These values belong to the calculated collinear order, which may well not be the real one, and another order would have others.", "The couplings are from the energies of collinear orders, with the relaxed crystal held. 14 runs were made, in cells of up to 102 atoms. The k-meshes have 12 to 18 points.", "The remaining notes are on the crystal's structure and ground state.", "Without a U, the gap in r²SCAN+rVV10 of a compound with moments on an open d shell can be several times too narrow.", "r²SCAN+rVV10 can choose the wrong magnetic order, or give one to a crystal that really has none."], "caution": "Some of these results are doubtful; see the notes after them.", "values": {"curie_temperature_K": null}, "structure": {"cell": {"a": 7.42, "b": 7.49, "c": 8.773, "alpha": 84.75, "beta": 72.37, "gamma": 69.05}, "sites": [["Mn", "1a", 0, 0, 0], ["C", "2i", 0.0583, 0.2444, 0.4384], ["C", "2i", 0.109, 0.6522, 0.4438], ["C", "2i", 0.1371, 0.7105, 0.2842], ["C", "2i", 0.1518, 0.0234, 0.6408], ["C", "2i", 0.1932, 0.0773, 0.481], ["C", "2i", 0.2801, 0.8415, 0.6867], ["C", "2i", 0.3109, 0.5935, 0.155], ["C", "2i", 0.3698, 0.954, 0.3663], ["O", "2i", 0.1774, 0.4522, 0.7981], ["O", "2i", 0.2245, 0.1343, 0.0013], ["O", "2i", 0.2313, 0.7881, 0.8331], ["O", "2i", 0.4224, 0.9915, 0.2197], ["N", "2i", 0.0085, 0.871, 0.2435], ["N", "2i", 0.4393, 0.7311, 0.5794], ["N", "2i", 0.477, 0.7929, 0.4257], ["H", "2i", 0.0836, 0.291, 0.3154], ["H", "2i", 0.1687, 0.3756, 0.8939], ["H", "2i", 0.2009, 0.5657, 0.823], ["H", "2i", 0.2217, 0.5252, 0.471], ["H", "2i", 0.2746, 0.0989, 0.0959], ["H", "2i", 0.2583, 0.5124, 0.0911], ["H", "2i", 0.3747, 0.6842, 0.0675], ["H", "2i", 0.3505, 0.0882, 0.9115], ["H", "2i", 0.3983, 0.3018, 0.6535], ["H", "2i", 0.426, 0.4915, 0.2035]], "relaxed_in": "r²SCAN+rVV10", "starting_structure": "a measured one from the Crystallography Open Database"}, "ground_state": {"method": "r²SCAN+rVV10", "program": "dft", "energy_above_hull_meV_per_atom": 173, "magnetic_order": "ferromagnetic", "kind_of_order_is_decided_in_this_method": false}, "notes_on_the_results": {"notes": ["The fit is too poor for any of the figures below to be given as a value. Such a misfit comes from couplings of more than two spins, from orbitals that are filled differently in different orders, or from longer couplings than could be fitted.", "They are fitted to E = −Σ J e·e over pairs of unit vectors, so a positive J favours parallel spins. There are 4 couplings, out to 8.8 Å, which take in those of longer bonds. Of the couplings, 2 are too small to tell from none, and taken as none. The fit misses the energies by 0.00 meV per spin, where those energies span 0.03 meV per spin. The spins are Mn 5.0 μB, by the orders' net moments.", "No coupling reaches 0.01 meV, so its spins are as good as free, and there are no values.", "The remaining notes are on the crystal's structure and ground state.", "Its volume ends 7% smaller than in the measured structure from which it began. The calculation leaves out thermal and zero-point expansion.", "The magnetic order is undecided, since the lowest states are too close to rank with confidence. The spins lie 7.4 Å or more apart and hardly couple, so they would be paramagnetic at all but the lowest temperatures."]}, "run_times": {"this_property": ["r²SCAN+rVV10 single point, 14 runs (102 atoms, spin-polarised): from 11 s (18 k-points) to 36 s (12 k-points) on 16 vCPUs, summing to 4.9 min."]}}